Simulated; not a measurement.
{"formula": "TaS3", "space_group": "P2_1/m", "property": "relaxed structure and formation energy", "method": {"name": "r²SCAN+rVV10", "program": "dft", "known_error": "On layered crystals in our tests, it missed measured formation enthalpies by 0.08 eV per atom and volumes by 1.9% on average. Its competing phases and elements may have used any of our builds. Put on one zero, their energies agreed within 0.13 meV per atom in nine of ten, but about one magnetic run in fifty ended in another state."}, "notes": ["A learned potential took the relaxation's first steps, and DFT finished it. No distortion of lower symmetry was looked for, except any that an order of spins or orbitals brings, so the crystal may be unstable against one.", "The values with spin–orbit coupling rest on a further run, with no atom moved. All the others leave it out.", "The hull is built from a list of measured and predicted phases of these elements, in the same method. Most of those were relaxed by a learned potential and then loosely by DFT, which in a few left the potential's cell as it was.", "In our tests the cohesive energies of 22 transition metals missed by 0.4 eV per atom on average, and a compound carries its elements' errors in proportion.", "The states at the Fermi level are averaged over about 0.1 eV.", "A label such as S1 counts that element's sites, in the structure's order.", "A crystal with this formula and space group has been made, but this one began from another, predicted structure, and needn't have the same arrangement of atoms.", "The formation energy is relative to bcc Ta and orthorhombic S₈."], "values": {"formation_energy_eV_per_atom": -0.919, "energy_above_hull_meV_per_atom": 46, "cohesive_energy_eV_per_atom": 5.31, "band_gap_eV": 0.0, "states_at_fermi_level_per_eV_per_atom": 0.23, "unenhanced_sommerfeld_coefficient_mJ_per_K2_per_mol_of_atoms": 0.53, "density_g_per_cm3": 6.37, "volume_Å3_per_atom": 18.05, "magnetic_order": "none", "formation_energy_with_spin_orbit_eV_per_atom": -0.914, "band_gap_with_spin_orbit_eV": 0.0, "states_at_fermi_level_with_spin_orbit_per_eV_per_atom": 0.23, "dimensions_of_bonding": 2, "is_polar": false, "nearest_neighbours_Å": {"S–S": 2.42, "Ta–S": 2.49}, "neighbours": {"Ta": "8 S (4 at 2.49, 2 at 2.52 and 2 at 2.69 Å)", "S1": "2 S at 2.42 and 2.51 Å and 2 Ta at 2.49 Å", "S2": "2 S at 2.42 and 2.51 Å and 2 Ta at 2.49 Å", "S3": "4 Ta (2 at 2.52 and 2 at 2.69 Å)"}, "shortest_distances_of_other_pairs_Å": {"Ta–Ta": 3.34}, "lowest_mixture_of_other_formulas": [{"formula": "TaS2", "space_group": "P6_3/mmc", "share_of_atoms": 0.75, "formation_energy_eV_per_atom": -1.209, "structure_is_from": "the Materials Project"}, {"formula": "S", "share_of_atoms": 0.25}], "energy_above_that_mixture_meV_per_atom": -12}, "measured": ["Measured on TaS3 (orthorhombic, C2221): band gap 0.14 eV (Peierls (CDW) gap 2Δ, below the Peierls transition, resistivity).", "Measured on TaS3 (orthorhombic, C2221): band gap 0.11 eV (charge-density-wave (Peierls) gap 2Δ, below the Peierls transition, magnetic susceptibility vs temperature).", "Measured on TaS3 (phase not stated): density 5.959 g/cm³ (x-ray).", "Measured on TaS3 (monoclinic, P21/m): density 6.2 g/cm³ (X-ray diffraction).", "Measured on TaS3 (phase not stated): optical gap 0.16 eV (charge density wave state, full gap 2Delta, optical conductivity).", "Measured on TaS3 (C2/m): volume 19.46 Å³/atom (293 K, diffraction)."], "structure": {"cell": {"a": 4.934, "b": 3.342, "c": 8.842, "beta": 97.86}, "sites": [["Ta", "2e", 0.2087, 0.25, 0.3314], ["S", "2e", 0.0757, 0.25, 0.8271], ["S", "2e", 0.585, 0.25, 0.8277], ["S", "2e", 0.7387, 0.25, 0.4538]], "relaxed_in": "r²SCAN+rVV10", "before_relaxation": {"source": "a calculated one from the Alexandria database", "space_group": "P2_1/m", "cell": {"a": 5.001, "b": 3.366, "c": 9.425, "beta": 96.74}, "sites": [["Ta", "2e", 0.2144, 0.25, 0.3399], ["S", "2e", 0.0652, 0.25, 0.8055], ["S", "2e", 0.5701, 0.25, 0.8054], ["S", "2e", 0.7406, 0.25, 0.4572]]}}, "notes_on_the_results": {"notes": ["Through its 8 S, Ta shares faces with 2 Ta, edges with 4 Ta, and corners with 2 Ta.", "The strongest bonds, judged by their lengths, form layers, and the shortest contact between those is S–S at 3.65 Å.", "The crystal lies 46 meV per atom above another structure of this formula, a measured one (COD 4514335) in space group P2_1/m too but with its atoms arranged differently. That structure has a formation energy of −0.964 eV per atom and 18.8 Å³ per atom, and is listed with 24 atoms in its primitive cell. On its own mesh of k-points, that structure's gap is zero in r²SCAN+rVV10.", "No lower state came from starting with parallel spins."]}, "run_times": {"relaxation_and_ground_state": ["The learned potential PET-MAD, first guess at the structure, which DFT may not use (8 atoms): 15 s on 4 vCPUs (AMD EPYC).", "r²SCAN+rVV10 single point, 2 runs (8 atoms): 9 s (224 k-points, light settings) and 10 s (72 k-points, spin-polarised) on 4 vCPUs (AMD EPYC).", "r²SCAN+rVV10 single point, 2 runs (8 atoms, 224 k-points, spin-polarised, light settings): 6 to 7 s each on 16 vCPUs (AMD EPYC).", "r²SCAN+rVV10 relaxation, 2 runs (8 atoms, 8 steps): 13 s (256 k-points) and 17 s (648 k-points) on 16 vCPUs (AMD EPYC).", "r²SCAN+rVV10 single point with band energies (8 atoms, 320 k-points, bands at 432 k-points): 9 s on 16 vCPUs (AMD EPYC).", "r²SCAN+rVV10 single point with density of states (8 atoms, 150 k-points, 1,200-point k-mesh for the density of states): 7 s on 16 vCPUs (AMD EPYC).", "r²SCAN+rVV10+SOC single point with density of states (8 atoms, 150 k-points, 1,200-point k-mesh for the density of states): 21 s on 16 vCPUs (AMD EPYC).", "Together these used 24 vCPU-minutes."]}}